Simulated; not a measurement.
{"property": "core-level binding energies and their shifts (XPS)", "surface": "amorphous HfO₂ with 6.7 OH per nm²", "species": "HfCp(NMe2)3 ((cyclopentadienyl)tris(dimethylamido)hafnium), after a reaction on the surface. It is split into C9H17HfN2 (bonded to the surface's O) and C2H7N (with H from the slab, with no bond to the surface). Within the adsorbate 1 Hf–N bond opened. Within the slab 1 O–H bond opened.", "structure_from": "r²SCAN+rVV10 in our DFT code relaxed it, after a search with a learned potential. That search was for the whole adsorbate and met this product on the way, so other products may lie lower, and the barrier to it wasn't calculated. In that functional it lies at -2.19 eV from the clean slab and the free adsorbate.", "series": ["Core levels of the products of the adsorption of compounds of Hf on amorphous HfO₂ with 6.7 OH per nm², changing the ligands", "Core levels of the products of the adsorption of HfCp(NMe2)3 on hydroxylated amorphous oxides, changing the oxide", "Core levels of the products of the adsorption of HfCp(NMe2)3 on hydroxylated HfO₂, changing its form and face"], "slab": "The slab was cut from a glass that the learned potential PET-MAD-S 1.6 quenched from the melt, and that r²SCAN+rVV10 relaxed to zero stress. Its lower part is held, and carries three split water molecules. That potential placed the water, and annealed the slab, and r²SCAN+rVV10 then chose among several forms. Here its cell has 63 O, 29 Hf, 37 H, 11 C and 3 N in all, on 1.19 nm², which makes 0.84 of the added species per nm². This is one patch of 1.2 nm² of one glass, whose sites differ from each other and from other patches'.", "definition": "A binding energy is the energy that takes one electron out of that atom's core shell, with the other electrons relaxed and the nuclei held, as in the main line of an X-ray photoelectron spectrum (XPS). It counts from the clean face's vacuum level, with the substrate's own lines held where they are on the clean face, as spectra are aligned in practice. A measured spectrum counts from the sample's Fermi level, and so lies several eV lower, so it's the distances between the lines here, the substrate's included, that compare with one. A shift is this line less the other, so that a positive one is a higher binding energy. Its initial-state part is the change in the depth of the shell's Kohn–Sham level without a hole, and its final-state part is the rest, which is negative where the hole is better screened. Satellites, multiplets and vibrations are left out.", "method": "Plane-wave PAW DFT in VASP 6.6.1, in r²SCAN, HSE06 and PBEsol, all on that one structure, with a cutoff of 450 eV, real-space projectors, Gaussian smearing of 0.05 eV, the Γ point, and the Coulomb kernel cut off across the vacuum. The PAW files are O, Hf_sv_GW, H, C and N_GW. Each energy is the difference of two self-consistent total energies, with and without the hole (ΔSCF). The hole is spherical and has no spin, and the rest of the core is frozen. The runs have no spin. The electron leaves the slab. Our own classical correction turns the thin slab, with a hole in every cell, into a thick solid with one hole. It treats the hole as a charge in a layered dielectric (after Komsa and Pasquarello, Phys. Rev. Lett. 110, 095505, 2013), whose permittivity is the slab's own answer to a field in r²SCAN. With a hole the bands' fillings are held, with few or no empty bands, so VASP's warnings of too few bands and of their order are expected. The energy is minimised until a step gains under 3 meV, or for at most 16 steps (twice, if those still gain over 30), in PBEsol from the ground state's orbitals, and then in each other functional from the last one's. That aims at the state which grows out of the ground state, though where the hole pulls an empty level down, electrons can drift into it. Charges are Bader's, from critic2, and count the hole's own. They're only a rough guide to a shift, since a hole makes its atom's basin swell, and the border between two atoms of one element moves easily. So a species' gain of Bader electrons overstates what the hole draws from the slab, most of all where its atom is bonded to the surface. A bond here is a distance within about 0.4 Å of the sum of two covalent radii.", "scale": "The calculation gives only differences, so each functional is made to match one measured line of each element, which no shift depends on: Hf 4f7/2 at 14.2 eV from the Fermi level in hafnium (as given by the X-Ray Data Booklet), with HSE06 made to match r²SCAN on HfCl4 gas instead; N 1s at 405.52 eV in NH3 gas (as given by Jana and Herbert, 2023); C 1s at 290.84 eV in CH4 gas (as given by Wang and Chong, 2025); O 1s at 539.9 eV in H2O gas (as given by Ozaki et al., 2016). ", "known_errors": "Our lab check was on OH, water and small molecules on oxides, half of them on TiO₂. r²SCAN missed 14 measured shifts between two lines of one element in one sample by 0.30 eV on average, or 11% of their mean size (HSE06 by 0.31 eV and PBEsol by 0.29 eV), and by 1.1 at most, and had the right sign in 14 of the 14 of 0.2 eV or more. It missed 4 distances between lines of unlike elements by 0.34 eV on average, or 0.16% (HSE06 by 0.26 eV and PBEsol by 0.53 eV), and by 0.5 at most. That met our own marks. It had no case like this one, with such a species on this sort of substrate, so these values' errors may be larger. A transition metal's own line in a compound is less sure: r²SCAN missed 6 measured shifts of Ti, Cr, Fe and Co between gases by 0.45 eV on average, or 18% (HSE06 by 0.30 eV). The scale of Hf is set in a metallic crystal, and carries over to other materials less well. On such scales r²SCAN's binding energies of gases were off from measurements by -0.1 to +0.1 eV for Sn, -1.2 to -0.3 eV for Ti, -1.1 to -0.3 eV for Cr, +0.3 to +0.4 eV for Fe and +0.2 to +0.9 eV for Co (at most 0.3%), and no other element was tested. A distance between such a line and another element's has that error too, and shifts between like compounds should be surer. On the molecules by which we chose the PAW files, r²SCAN's shifts differed on average from those of all-electron PySCF, whose whole core relaxes, by 0.04 eV for Hf (2%; 3 molecules; 0.25 eV in the final-state part alone), 0.04 eV for N (1%; 8 molecules; 0.02 eV in the final-state part alone), 0.05 eV for C (1%; 10 molecules; 0.03 eV in the final-state part alone) and 0.03 eV for O (2%; 8 molecules; 0.05 eV in the final-state part alone). In tests on a few insulators and semiconductors, a line moved by 0.03 eV on average and 0.16 at most with the holes twice as far apart, at the same coverage (21 holes, in PBEsol); by 0.03 eV on average and 0.10 at most with a thicker slab (9 holes, in PBEsol); by 0.01 eV on average and 0.08 at most with a finer k-mesh (15 holes, in PBEsol); by 0.03 eV on average and 0.13 at most with a cutoff of 600 eV and exact projectors (9 holes, in r²SCAN). Between our thin slabs of one compound, the distance of the substrate's own lines from each other varies by up to about 0.4 eV (0.7 in SrTiO₃). No shift of a surface species from a free molecule was checked against measurements, and such a one also has the error of the face's vacuum level. The lines are for this coverage, and include the field of the species in the other cells. In three PBEsol tests outside metals, a quarter of the coverage moved a line by 0.14 to 0.37 eV, or 14 to 27% of the species' change to the vacuum level. A line also depends on its structure: bonds 0.02 Å shorter moved one molecule's Hf 4f by 0.22 eV.", "substrate": {"about": "Its own lines are of a hole on one atom near the clean slab's middle, which is only 6 Å under its outermost atoms, moved by their initial-state shifts to the mean of that element's atoms there.", "binding_energy_eV": {"Hf 4f7/2": {"r²SCAN": 20.53, "HSE06": 20.5, "PBEsol": 20.19}, "O 1s": {"r²SCAN": 534.35, "HSE06": 534.35, "PBEsol": 534.51}}, "standard_deviation_of_those_atoms'_levels_in_r²SCAN_eV": {"Hf": 0.2, "O": 0.3}, "electronic_permittivity_in_the_slab's_middle_in_r²SCAN": 4.4, "change_of_the_vacuum_level_from_the_clean_face's_in_r²SCAN_eV": 0.51}, "lines": [{"line": "Hf 4f7/2", "atom": "Hf1", "which_is": "Hf in C11H24HfN3, bonded to 3 N and 5 C, and to 2 O of the surface", "atoms_like_it_with_itself": 1, "bond_lengths_ang": {"N": [2.09, 2.1, 2.61], "C": [2.56, 2.58, 2.6, 2.65, 2.67], "surface O": [2.18, 2.3]}, "height_over_the_clean_face's_outermost_heavy_atom_ang": 1.2, "binding_energy_eV": {"r²SCAN": 19.95, "HSE06": 19.93, "PBEsol": 19.6}, "shifts": [{"from": "the substrate's own line", "eV": {"r²SCAN": -0.58, "HSE06": -0.57, "PBEsol": -0.59}, "initial-state_part_in_r²SCAN_eV": -0.47, "final-state_part_in_r²SCAN_eV": -0.11}, {"from": "free HfCp(NMe2)3's Hf bonded to 3 N and 5 C", "eV": {"r²SCAN": -0.5, "HSE06": -0.46, "PBEsol": -0.57}, "initial-state_part_in_r²SCAN_eV": 0.35, "final-state_part_in_r²SCAN_eV": -0.85}], "in_r²SCAN": {"bader_charge_without_and_with_the_hole_e": [2.42, 2.4], "species'_gain_of_bader_electrons_with_the_hole": 0.2, "correction_for_the_hole's_images_already_included_eV": 3.18}}, {"line": "N 1s", "atom": "N2", "which_is": "N in C11H24HfN3, bonded to H, 2 C and Hf", "atoms_like_it_with_itself": 1, "bond_lengths_ang": {"H": [1.02], "C": [1.47, 1.47], "Hf": [2.61]}, "hydrogen_bonds": ["donated to O, 2.26 Å from the H"], "height_over_the_clean_face's_outermost_heavy_atom_ang": -0.5, "binding_energy_eV": {"r²SCAN": 403.47, "HSE06": 403.51, "PBEsol": 403.48}, "shifts": [{"from": "free HfCp(NMe2)3's N bonded to 2 C and Hf (the mean of 3 such atoms, at 402.88 eV in r²SCAN, which lie from 402.71 to 402.98)", "eV": {"r²SCAN": 0.6, "HSE06": 0.64, "PBEsol": 0.4}, "initial-state_part_in_r²SCAN_eV": 1.04, "final-state_part_in_r²SCAN_eV": -0.44}], "in_r²SCAN": {"bader_charge_without_and_with_the_hole_e": [-1.15, -1.18], "species'_gain_of_bader_electrons_with_the_hole": 0.08, "correction_for_the_hole's_images_already_included_eV": 2.98}}, {"line": "C 1s", "atom": "C3", "which_is": "C in C11H24HfN3, bonded to 3 H and N", "atoms_like_it_with_itself": 6, "bond_lengths_ang": {"H": [1.09, 1.1, 1.11], "N": [1.45]}, "height_over_the_clean_face's_outermost_heavy_atom_ang": 1.4, "binding_energy_eV": {"r²SCAN": 289.35, "HSE06": 289.38, "PBEsol": 289.3}, "shifts": [{"from": "free HfCp(NMe2)3's C bonded to 3 H and N", "eV": {"r²SCAN": -1.4, "HSE06": -1.38, "PBEsol": -1.43}, "initial-state_part_in_r²SCAN_eV": -0.55, "final-state_part_in_r²SCAN_eV": -0.85}], "in_r²SCAN": {"bader_charge_without_and_with_the_hole_e": [0.35, -0.75], "species'_gain_of_bader_electrons_with_the_hole": 0.08, "range_of_the_like_atoms'_initial-state_shifts_from_this_one_eV": [-0.09, 0.5], "correction_for_the_hole's_images_already_included_eV": 3.17}}, {"line": "N 1s", "atom": "N4", "which_is": "N in C11H24HfN3, bonded to 2 C and Hf", "atoms_like_it_with_itself": 2, "bond_lengths_ang": {"C": [1.45, 1.45], "Hf": [2.09]}, "height_over_the_clean_face's_outermost_heavy_atom_ang": 1.5, "binding_energy_eV": {"r²SCAN": 401.35, "HSE06": 401.39, "PBEsol": 401.51}, "shifts": [{"from": "free HfCp(NMe2)3's N bonded to 2 C and Hf (the mean of 3 such atoms, at 402.88 eV in r²SCAN, which lie from 402.71 to 402.98)", "eV": {"r²SCAN": -1.53, "HSE06": -1.48, "PBEsol": -1.57}, "initial-state_part_in_r²SCAN_eV": -0.74, "final-state_part_in_r²SCAN_eV": -0.79}], "in_r²SCAN": {"bader_charge_without_and_with_the_hole_e": [-1.27, -1.19], "species'_gain_of_bader_electrons_with_the_hole": 0.11, "range_of_the_like_atoms'_initial-state_shifts_from_this_one_eV": [0.0, 0.08], "correction_for_the_hole's_images_already_included_eV": 3.18}}, {"line": "C 1s", "atom": "C5", "which_is": "C in C11H24HfN3, bonded to H, 2 C and Hf", "atoms_like_it_with_itself": 5, "bond_lengths_ang": {"H": [1.08], "C": [1.4, 1.41], "Hf": [2.67]}, "height_over_the_clean_face's_outermost_heavy_atom_ang": 1.3, "binding_energy_eV": {"r²SCAN": 288.27, "HSE06": 288.37, "PBEsol": 288.31}, "shifts": [{"from": "free HfCp(NMe2)3's C bonded to H, 2 C and Hf", "eV": {"r²SCAN": -1.66, "HSE06": -1.66, "PBEsol": -1.68}, "initial-state_part_in_r²SCAN_eV": -0.72, "final-state_part_in_r²SCAN_eV": -0.94}], "in_r²SCAN": {"bader_charge_without_and_with_the_hole_e": [-0.15, -1.28], "species'_gain_of_bader_electrons_with_the_hole": 0.1, "range_of_the_like_atoms'_initial-state_shifts_from_this_one_eV": [-0.03, 0.06], "correction_for_the_hole's_images_already_included_eV": 3.19}}, {"line": "O 1s", "atom": "O6", "which_is": "surface O bonded to 2 Hf, and to Hf of the species", "atoms_like_it_with_itself": 1, "bond_lengths_ang": {"Hf": [2.03, 2.14], "species Hf": [2.18]}, "height_over_the_clean_face's_outermost_heavy_atom_ang": -0.9, "binding_energy_eV": {"r²SCAN": 534.28, "HSE06": 534.27, "PBEsol": 534.4}, "shifts": [{"from": "the substrate's own line", "eV": {"r²SCAN": -0.07, "HSE06": -0.08, "PBEsol": -0.11}, "initial-state_part_in_r²SCAN_eV": -0.09, "final-state_part_in_r²SCAN_eV": 0.02}], "in_r²SCAN": {"bader_charge_without_and_with_the_hole_e": [-1.32, -0.8], "correction_for_the_hole's_images_already_included_eV": 2.93}}, {"line": "O 1s", "atom": "O7", "which_is": "surface O bonded to H and Hf, and to Hf of the species", "atoms_like_it_with_itself": 1, "bond_lengths_ang": {"H": [0.96], "Hf": [2.09], "species Hf": [2.3]}, "height_over_the_clean_face's_outermost_heavy_atom_ang": 0.1, "binding_energy_eV": {"r²SCAN": 536.06, "HSE06": 536.03, "PBEsol": 536.05}, "shifts": [{"from": "the substrate's own line", "eV": {"r²SCAN": 1.71, "HSE06": 1.68, "PBEsol": 1.54}, "initial-state_part_in_r²SCAN_eV": 0.71, "final-state_part_in_r²SCAN_eV": 1.0}], "in_r²SCAN": {"bader_charge_without_and_with_the_hole_e": [-1.3, -0.8], "correction_for_the_hole's_images_already_included_eV": 3.02}}], "agreement_of_the_functionals": {"shifts_whose_sign_they_agree_on": 7, "shifts_whose_sign_they_disagree_on": 0, "other_shifts_within_0.1_eV_of_zero_in_one_or_more": 1, "their_mean_span": "0.09 eV, or 9% of the shifts' mean size"}, "clean_face's_top_atoms'_binding_energies_in_r²SCAN_eV": ["O bonded to H and 2 Hf, 2.6 Å deep: 535.39", "O bonded to H and 2 Hf, 1.3 Å deep: 536.52", "Hf bonded to 6 O, 3.3 Å deep: 20.79", "O bonded to H and Hf, 1.5 Å deep: 535.20", "Hf bonded to 7 O, 3.3 Å deep: 20.74", "O bonded to 3 Hf, 3.4 Å deep: 534.43", "O bonded to 4 Hf, 3.5 Å deep: 533.94", "O bonded to 4 Hf, 3.2 Å deep: 534.44"], "structure": {"about": "In Å, with z along the outward normal. The atoms with lines are numbered, and the rest of the species and the slab's nearest atoms follow.", "cell_ang": [[11.045, 0.0, 0.0], [-0.301, 10.819, 0.0], [0.0, 0.0, 27.0]], "atoms": ["Hf1 0.00 0.00 0.00", "N2 1.96 0.61 -1.62", "C3 1.04 -3.00 0.23", "N4 1.32 -1.59 0.34", "C5 -2.50 -0.94 0.10", "O6 -0.61 -0.35 -2.06", "O7 -0.65 1.95 -1.04", "H 1.40 0.80 -2.45", "C -1.74 -1.77 0.94", "C -1.27 -0.99 2.02", "C -1.74 0.33 1.84", "C -2.50 0.36 0.65", "H -1.56 -2.82 0.81", "H -0.66 -1.34 2.84", "H -1.56 1.16 2.50", "H -3.00 1.22 0.24", "H -2.98 -1.22 -0.83", "C 2.63 -1.43 0.95", "H 2.65 -1.83 1.97", "H 3.40 -1.98 0.39", "H 2.92 -0.38 0.99", "H 0.14 -3.19 -0.37", "H 1.87 -3.53 -0.28", "H 0.90 -3.49 1.21", "C 1.00 2.83 1.24", "N 0.95 1.39 1.26", "C 1.27 0.95 2.61", "H 0.90 3.24 0.24", "H 0.22 3.28 1.88", "H 1.96 3.21 1.63", "H 0.58 1.39 3.35", "H 1.22 -0.13 2.70", "H 2.28 1.26 2.90", "C 2.74 1.82 -1.33", "C 2.88 -0.48 -1.98", "H 3.55 1.97 -2.05", "H 2.09 2.70 -1.36", "H 3.16 1.76 -0.33", "H 2.35 -1.43 -1.97", "H 3.68 -0.54 -1.24", "H 3.34 -0.29 -2.96", "H -0.86 2.68 -0.46", "Hf -0.71 -1.77 -3.51", "Hf -1.47 1.42 -2.89", "O 0.23 2.20 -3.77", "O -3.36 0.47 -2.44", "H -2.82 -3.24 -2.17", "H 0.26 4.14 -2.24", "H -4.03 1.06 -2.10", "O 0.85 -3.27 -3.00", "O -1.77 -0.26 -4.40", "H 0.77 -4.21 -2.74", "O 3.79 3.74 -4.03", "O 0.90 4.63 -2.77", "O 3.20 -1.38 -5.42", "O 2.61 1.59 -4.83", "H 0.14 1.78 -4.71", "O -2.63 3.30 -2.47", "H -2.70 3.78 -1.64", "O 0.91 -1.22 -4.54", "Hf 2.25 -2.97 -4.51", "O -2.24 -3.25 -2.93", "Hf 1.76 3.60 -4.29", "O -4.92 1.94 -3.83", "O 5.30 0.05 -5.43"]}, "run_times": ["the ground state of a slab in VASP, in PBEsol and then r²SCAN and then HSE06, with its answer to a field (143 atoms): 3,237 s on 16 vCPUs (AMD EPYC).", "a core hole of a slab in VASP, in PBEsol and then r²SCAN and then HSE06, 7 runs (143 atoms): 1,586 to 2,748 s each on 16 vCPUs (AMD EPYC, Intel Xeon)."]}